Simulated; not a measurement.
{"formula": "Cu2RhSn", "space_group": "P4/mmm", "property": "optical response and colour of a metal", "method": {"name": "r²SCAN", "program": "dft", "known_error": "In our tests on 21 metals, its reflectance near 633 nm missed the measured one by 4 percentage points in the median, but by 19 to 28 in copper, TiN and AuAl₂, and in an earlier test by 38 in VN."}, "notes": ["The spectrum is that of independent particles, without local fields or spin–orbit coupling. The free electrons' damping isn't calculated, but taken as 0.1 eV. The transitions between bands are smeared by 0.1 eV, and their lifetimes, which would smooth peaks and dips, are left out.", "A reflectance is a flat surface's at normal incidence, and the colour is that of its mirror reflection in daylight. They and ε are means over polarisations. The film is free-standing and has that mean ε, and the sunlight is AM1.5G. The sphere is far smaller than the wavelength, and a value for a range is a mean over photon energy. The dip is the lowest clear local minimum from 390 to 750 nm, and its place is only rough.", "r²SCAN puts the filled d bands of Cu too high, so any transitions from them begin too low, in a true metal by some tenths of an eV.", "The lowest plasmon is taken as the first energy at which ε₁ rises through zero with an ε₂ under 2, or under 5 if that zero is sharp. The strongest peak of energy loss can lie far higher. Over 8 eV ε₁ often grazes zero, so the plasmon can be many eV wide, and another zero could have counted. Its energy hasn't been tested against measurement."], "values": {"unscreened_plasma_energy_of_free_electrons_eV": 5.97, "least_unscreened_plasma_energy_over_polarisations_eV": 4.52, "polarisation_of_plasmon_and_onset": "across c", "lowest_plasmon_eV": 15.42, "interband_onset_eV": null, "reflectance_percent": {"450 nm": 54, "550 nm": 48, "633 nm": 53, "650 nm": 53}, "permittivity_at_633_nm": {"ε1": -3.1, "ε2": 14}, "dip_in_reflectance": {"wavelength_nm": 510, "reflectance_percent": 45}, "interband_ε2": {"0.5 eV": 23, "0.75 eV": 29, "1 eV": 26, "1.25 eV": 18, "1.5 eV": 15, "2 eV": 13, "3 eV": 12, "5 eV": 8.4}, "plasmonic_quality_−ε1/ε2_at_633_nm": 0.22, "colour_CIELAB": {"L*": 75, "a*": 6, "b*": -3, "C*": 7}, "sunlight_absorbed_by_an_opaque_piece_percent": 40, "daylight_through_a_10_nm_film_percent": 34, "width_of_hyperbolic_range_eV": 0.0, "absorption_of_a_small_sphere_in_water_um2_per_um3": {"400 to 700 nm": 17, "700 to 1350 nm": 6.6}, "mean_interband_ε2_from_800_to_2500_nm": 23}, "structure": {"cell": {"a": 3.82, "c": 3.906}, "sites": [["Cu", "2e", 0, 0.5, 0.5], ["Rh", "1a", 0, 0, 0], ["Sn", "1c", 0.5, 0.5, 0]], "relaxed_in": "r²SCAN", "starting_structure": "a calculated one from the Alexandria database"}, "ground_state": {"method": "r²SCAN", "program": "dft", "energy_above_hull_meV_per_atom": 98, "magnetic_order": "none"}, "notes_on_the_results": {"notes": ["The free electrons' plasma energy is 5.97 eV (6.6 across c and 4.5 along c). The plasmon is given for light polarised across c, where the crystal conducts best. That polarisation's ε₁ first rises through zero at 2.56 eV, but with an ε₂ of 14 that is too damped to count as a plasmon. The lowest zero that is sharp, or has little loss, is the plasmon at 15.42 eV.", "Up to 8 eV, the mean ε₂ of the transitions between bands has local peaks of 30 at 0.8 eV, 18 at 2.7 eV and 9.5 at 4.2 eV. For light polarised across c, the ε₂ of the transitions between bands is already over 1 at 0.3 eV, the lowest energy that is looked at, so no onset is given. A clear window, in which it stays under 1 just above the plasmon, is looked for only where the plasmon lies under 5 eV.", "At 633 nm, by axis, ε is −7.1 + 16i across c and 5.1 + 11i along c. Depending on the polarisation, it reflects 61% across c and 38% along c, a contrast of 23 points.", "Between 0.5 and 5 eV, a small sphere of it in water absorbs with its most prominent peak at 3.44 eV, where its cross-section for each volume is 42 μm² per μm³ and ε is −0.97 + 7.4i for the polarisation that absorbs most. By 5 eV that cross-section has risen further, to 53. The sphere's plasmon needs ε₁ near −3.5 and a small ε₂.", "From 4.80 eV to 6.14 eV, ε₁ is negative for one polarisation and positive for another, and that is the widest of several such stretches. But to count as hyperbolic it has to be larger in size than ε₂ in both, and no such range is 0.05 eV wide. Within that stretch it comes nearest at 6.00 eV, where ε is −1.8 + 7.3i across c and 2.9 + 11i along c."]}, "run_times": {"this_property": ["r²SCAN single point with independent-particle optics (4 atoms, 1,008 k-points, 252-point k-mesh for the optics, 60 bands, k·p interpolation between the k-points): 52 s on 4 vCPUs (Intel Xeon)."]}}